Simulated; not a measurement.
{"series": "The resistance of grain boundaries in ZrN (rock salt): symmetric tilt about [11-2]", "what_changes": "the tilt angle, which is 0° on (1-10). A member keeps its usual name, which may be another description of the same boundary.", "about": "These values are gathered from the members' own records, and the series may have further members that aren't given here. A pair of members is compared in the methods that have both. The methods disagree on it if two put it in opposite orders, each by more than any stated margin, and it's otherwise too close to tell if one is within that margin. Signs are counted likewise. A percentage is null where the mean size is within the margin. Agreement between methods doesn't show that they're right.", "quantities": [{"quantity": "the specific resistance at 300 K, in fΩ m²", "methods_and_checks": ["Landauer transmission from plane-wave DFT, in r²SCAN, PBEsol and LAK (the meta-GGA of Lebeda, Aschebrock and Kümmel), across one flat, ordered boundary that r²SCAN relaxed from potentials' proposals. The resistance leaves out the perfect crystals' ballistic one. We found no usable measurement of the resistance of a boundary or fault in such a compound. On elemental metals' clean boundaries this method missed its lab check, as in earlier studies, since real polycrystals resisted up to several times as much."], "members": [{"member": "Σ75 (7-51)[11-2] symmetric tilt boundary, at 23.1°", "note": "In the transmission's longer slab r²SCAN leaves a force of 0.26 eV/Å on a relaxed atom.", "r²SCAN": 1.14, "PBEsol": 1.09, "LAK": 1.16}, {"member": "Σ21 (4-21)[11-2] symmetric tilt boundary, at 44.4°", "note": "In the transmission's longer slab r²SCAN leaves a force of 0.22 eV/Å on a relaxed atom.", "r²SCAN": 1.73, "PBEsol": 1.65, "LAK": 1.76}, {"member": "Σ11 (113)[1-10] symmetric tilt boundary, at 63.0°", "note": "In the transmission's longer slab r²SCAN leaves a force of 0.23 eV/Å on a relaxed atom.", "r²SCAN": 4.95, "PBEsol": 4.43, "LAK": 5.24}, {"member": "Σ59 (7-13)[11-2] symmetric tilt boundary, at 85.1°", "note": "In the transmission's longer slab r²SCAN leaves a force of 0.19 eV/Å on a relaxed atom.", "r²SCAN": 1.58, "PBEsol": 1.48, "LAK": 1.63}, {"member": "Σ5 (210)[001] symmetric tilt boundary, at 101.5°", "note": "In the transmission's longer slab r²SCAN leaves a force of 0.18 eV/Å on a relaxed atom.", "r²SCAN": 1.49, "PBEsol": 1.46, "LAK": 1.53}, {"member": "Σ35 (513)[11-2] symmetric tilt boundary, at 122.9°", "note": "In the transmission's longer slab r²SCAN leaves a force of 0.11 eV/Å on a relaxed atom.", "r²SCAN": 0.767, "PBEsol": 0.765, "LAK": 0.765}, {"member": "Σ7 (321)[-111] symmetric tilt boundary, at 135.6°", "note": "In the transmission's longer slab r²SCAN leaves a force of 0.16 eV/Å on a relaxed atom.", "r²SCAN": 1.16, "PBEsol": 1.14, "LAK": 1.18}, {"member": "Σ83 (735)[11-2] symmetric tilt boundary, at 143.8°", "note": "In the transmission's longer slab r²SCAN leaves a force of 0.14 eV/Å on a relaxed atom.", "r²SCAN": 1.29, "PBEsol": 1.25, "LAK": 1.32}, {"member": "Σ3 (111)[1-10] symmetric tilt boundary, at 180.0°", "note": "In the transmission's longer slab r²SCAN leaves a force of 0.26 eV/Å on a relaxed atom.", "r²SCAN": 0.688, "PBEsol": 0.597, "LAK": 0.737}], "agreement": {"margin": 0.02, "all methods": {"on_each_member's_sign": {"agree": 9, "disagree": 0}, "on_each_pair's_order": {"agree": 34, "disagree": 0, "too_close_to_tell": 2}}, "PBEsol against r²SCAN": {"on_each_member's_sign": {"agree": 9, "disagree": 0}, "on_each_pair's_order": {"agree": 34, "disagree": 0, "too_close_to_tell": 2}, "mean_difference": -0.104, "mean_absolute_difference_as_percent_of_the_mean_size": 6.3, "mean_absolute_difference_in_changes_between_members_as_percent_of_their_mean_size": 11.7}, "LAK against r²SCAN": {"on_each_member's_sign": {"agree": 9, "disagree": 0}, "on_each_pair's_order": {"agree": 35, "disagree": 0, "too_close_to_tell": 1}, "mean_difference": 0.0586, "mean_absolute_difference_as_percent_of_the_mean_size": 3.6, "mean_absolute_difference_in_changes_between_members_as_percent_of_their_mean_size": 6.3}}}]}